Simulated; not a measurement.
{"material": "amorphous C₅₆B₃₅H₉ at 2.450 g/cm³", "nominal_atomic_percent": {"B": 35.0, "C": 56.0, "H": 9.0}, "how_its_cells_were_made": "Learned potentials (NEPs) cooled 6 melts of about 107 atoms (starting temperature 3300 to 4000 K) at 8.6 to 34 K/ps, at the stated density. Of several coolings of each, the amorphous one of lowest energy was annealed by the learned potential PET-MAD. The amorphous ones were 5 from NEP89. VASP, in r²SCAN+rVV10 without spin, then relaxed each glass's atoms at 0 K. Springs hindered gas molecules from forming while it was hot. The density is an input. So fast a quench leaves far more dangling bonds than a real film has, and the composition may really crystallise or unmix.", "remarks": ["Some of these results are doubtful; see the notes after them."], "cell": "Number 4 of 5. One cell's values scatter about the glass's.", "atoms_in_the_cell": {"B": 38, "C": 61, "H": 10}, "structure": {"method": "A learned potential's quench, last relaxed in r²SCAN+rVV10 by our DFT code.", "cubic_cell_side_angstrom": 9.212, "positions_angstrom": {"B": [[3.19, 1.13, 6.58], [2.1, 8.76, 1.84], [0.5, 7.03, 1.64], [4.3, 7.51, 6.37], [0.35, 8.3, 6.51], [7.42, 4.43, 3.92], [0.79, 5.6, 6.34], [7.39, 7.22, 0.55], [7.68, 5.79, 2.77], [8.27, 1.0, 8.69], [4.9, 0.94, 6.61], [8.88, 4.5, 2.87], [7.89, 3.09, 5.32], [2.8, 0.59, 0.79], [4.99, 5.76, 0.09], [8.09, 3.13, 0.75], [2.69, 2.75, 6.85], [8.55, 8.92, 2.35], [4.95, 3.14, 7.53], [2.47, 2.88, 8.73], [8.2, 7.02, 3.95], [6.39, 8.7, 3.18], [3.42, 5.32, 7.56], [0.13, 8.79, 9.0], [0.3, 2.49, 4.39], [6.64, 8.52, 7.27], [4.1, 2.38, 5.87], [1.27, 1.07, 1.11], [5.38, 4.13, 2.17], [8.32, 6.93, 7.67], [4.28, 9.0, 1.25], [3.76, 1.61, 2.01], [5.85, 1.57, 0.28], [3.16, 4.73, 1.26], [7.23, 5.76, 5.83], [0.67, 3.73, 0.84], [7.28, 1.97, 7.63], [8.33, 4.39, 7.63]], "C": [[9.02, 4.08, 4.43], [2.73, 7.26, 6.03], [6.08, 0.93, 2.76], [4.24, 7.73, 2.24], [4.63, 5.19, 3.48], [8.27, 9.06, 6.14], [8.63, 8.09, 1.02], [6.12, 3.99, 7.02], [8.49, 5.69, 6.78], [3.31, 5.48, 2.76], [7.66, 0.51, 7.33], [1.59, 6.86, 8.19], [0.48, 0.78, 2.46], [0.95, 1.71, 5.59], [3.93, 0.85, 7.96], [5.19, 1.12, 1.6], [3.4, 1.78, 3.54], [0.2, 2.1, 2.94], [6.92, 6.07, 1.47], [3.44, 5.69, 0.03], [8.75, 4.28, 9.1], [5.55, 6.3, 3.75], [3.67, 9.05, 8.94], [2.03, 7.26, 1.44], [1.27, 2.1, 8.1], [7.6, 1.7, 4.54], [2.69, 0.59, 4.13], [6.95, 5.98, 4.29], [4.92, 3.8, 3.83], [1.26, 7.89, 4.24], [6.64, 1.95, 3.47], [0.81, 5.2, 4.9], [7.32, 1.99, 0.08], [3.18, 6.86, 2.32], [2.2, 3.57, 0.88], [3.97, 2.74, 4.32], [2.11, 0.61, 5.53], [0.56, 6.56, 4.1], [5.03, 1.71, 8.19], [0.62, 1.14, 8.91], [5.97, 5.37, 6.67], [0.05, 6.08, 2.75], [1.19, 2.63, 6.72], [5.87, 5.23, 1.2], [0.44, 7.76, 7.94], [2.59, 2.12, 1.05], [7.91, 0.3, 4.84], [3.53, 3.75, 7.58], [7.44, 3.3, 6.84], [2.1, 6.17, 7.0], [1.61, 9.03, 3.3], [5.74, 6.29, 8.05], [2.31, 6.66, 0.11], [6.86, 7.27, 8.25], [6.29, 3.4, 3.44], [8.99, 3.14, 2.02], [5.39, 7.51, 3.09], [5.4, 8.68, 6.29], [4.72, 6.12, 6.93], [7.84, 8.52, 3.72], [1.64, 8.31, 5.6]], "H": [[0.7, 3.61, 6.7], [8.64, 5.27, 0.33], [0.12, 1.14, 5.96], [5.76, 8.61, 5.26], [1.78, 4.8, 4.61], [4.4, 3.59, 1.66], [3.17, 8.18, 8.56], [3.51, 9.05, 4.14], [3.0, 6.7, 5.11], [2.44, 5.11, 3.29]]}}, "density": {"method": "It's an input.", "g_per_cm3": 2.45}, "pressure": {"method": "The static pressure at that density, in r²SCAN+rVV10 by our DFT code.", "known_error": "It was within 1.5 GPa of VASP's in 19 films. It depends on the quench, and isn't a prediction of a deposited film's stress.", "gpa": 6.5}, "thermal_conductivity": {"method": "Calculated by the harmonic theory of Allen and Feldman, in r²SCAN+rVV10 without spin, by our plane-wave PAW DFT code. That relaxed the cell's atoms again at its volume, to 0.003 eV/Å, and found its force constants by perturbation theory, at 500 eV and the k-point (¼, ¼, ¼). They were interpolated to 4×4×4 wavevectors, with the long-ranged forces of the Born charges. A mode's diffusivity sums its couplings to the others by the heat flux, and we gave that sum's delta function a Gaussian's standard deviation of 2.4 meV, which is four spacings of the lower half of the modes. The modes have Bose–Einstein statistics, and the structure is frozen at every temperature. Anharmonicity, the long free paths of sound waves, any electrons' heat and a film's interfaces are left out.", "known_error": "It failed its check, and can read far too low. For 17 films of silicon nitride, silicon and carbon at room temperature, it gave a median 0.7 of the measured value, and 0.4 to 1.0 for eight in ten. It told them apart no better than one constant does. Hydrogenated silicon came out at a third of the measured value, and a bulk diamond-like carbon at under a tenth. Three carbon films read 0.8 to 1.5 at room temperature, and 0.4 to 0.9 at 100 K.", "cautions": ["Some of these results are doubtful; see the notes after them."], "at_300_k_w_per_m_k": 1.77, "along_x_y_and_z_at_300_k_w_per_m_k": [1.74, 1.82, 1.75], "by_temperature_w_per_m_k": {"100 K": 0.449, "150 K": 0.827, "200 K": 1.19, "250 K": 1.51, "300 K": 1.77, "400 K": 2.15, "500 K": 2.4, "600 K": 2.56}, "notes_on_the_results": {"cautions": ["In this cell, halving or doubling the Gaussian changes the value at 100 K by 25%."]}}, "dielectric_response": {"method": "Perturbation theory in r²SCAN+rVV10 by our DFT code, on a shifted 2×2×2 mesh, with the ions' part from the harmonic modes at Γ. One soft mode can dominate that part in a cell.", "known_error": "These weren't checked against measurements, and defect levels in a quenched cell's gap can inflate them. In 16 cells the electronic constant was a median 7% above that of a method in VASP, and the static one 11%.", "electronic_dielectric_constant": 11.8, "static_dielectric_constant": 16.7, "mean_born_charges_e": {"B": 1.27, "C": -0.79, "H": -0.02}}, "notes_on_the_results": {"remarks": ["1 of the 6 melts ended with crystallites or stacked layers, and is left out."]}, "run_times": ["r²SCAN+rVV10 relaxation, perturbation theory with a field and Allen–Feldman sums in our DFT code (109 atoms): 399 s on 16 vCPUs (AMD EPYC)."]}